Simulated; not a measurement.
{"formula": "CaCuSb", "space_group": "P6_3/mmc", "property": "point defect", "of": {"defect": "interstitial Sb"}, "method": {"name": "HSE06 supercell at one k-point, with the atoms held where r²SCAN left them after a search in PBEsol, and corrected for its size", "program": "VASP 6.6.1, with our DFT code for the band gap and the permittivities, and pydefect 0.10.1 for the correction", "known_error": "This sort of defect wasn't checked systematically, but donors' levels deeper than 0.1 eV were 0.3 eV from measured ones on average, and anion vacancies' 0.5 eV; those tests had no host whose gap r²SCAN closes."}, "notes": ["Charges from −1 to −3 were calculated, in a supercell of 48 atoms whose images lie 11.3 Å apart. There, at one mean-value k-point, away from Γ, VASP relaxed eight defect structures with PBEsol, and then, with r²SCAN, the best at each charge that the defect held. A relaxation stops, often at its first step in the second functional, once it is predicted to gain under 4 meV more in the first or 8 meV in the second, and that gain is counted. One that runs out of steps may have up to 50 meV left. The size correction (after Kumagai and Oba) uses a static permittivity of 18 to 24 by axis, from our DFT code's perturbation theory with r²SCAN. That functional gives this crystal next to no gap, so the permittivity is a rough one, from a coarse k-mesh that avoids the points of high symmetry, and with the response to a field in HSE06.", "A shallow level's depth isn't the hybrid's own, since the model takes its mass and permittivity from the study in r²SCAN."], "caution": "Some of these results are doubtful; see the notes after them.", "values": {"host_band_gap_eV": 0.29, "stable_charges": [0, -1], "further_charges_may_be_stable": true, "transition_levels": [{"charges": "0/-1", "above_valence_band_eV": 0.0, "below_conduction_band_eV": 0.29, "kind": "shallow acceptor"}]}, "structure": {"cell": {"a": 4.432, "c": 8.241}, "sites": [["Ca", "2a", 0, 0, 0], ["Cu", "2c", "1/3", "2/3", 0.25], ["Sb", "2d", "1/3", "2/3", 0.75]], "relaxed_in": "r²SCAN", "starting_structure": "a measured one from the Crystallography Open Database"}, "ground_state": {"method": "r²SCAN", "program": "our DFT code", "energy_above_hull_meV_per_atom": 0, "magnetic_order": "none"}, "notes_on_the_results": {"notes": ["VASP then ran HSE06 on three of the defect's structures and on the perfect cell, with the atoms held. Those are the states that were stable in r²SCAN or might become so, and the hybrid hasn't tested any other charge. The valence-band top is the perfect cell's highest level, moved by r²SCAN's step from its k-point to the true top, and the gap of 0.3 eV is HSE06's by our DFT code. Spin–orbit coupling is left out, and may narrow that gap by up to a few tenths of an eV.", "As the Fermi level rises through the gap, the defect's charge goes from 0 to −1. (0/−1) is shallow: no supercell had that charge, and a hydrogen-like model with a calculated band mass of 0.17 free-electron masses binds it by under 0.01 eV. No positive state was found to be stable in the gap.", "Counting from the valence-band top, the study from r²SCAN's energies, in the same gap, has (0/−1) shallow, under 0.01 eV from the valence-band top by a hydrogen-like model.", "At a charge of −1, it has 4 Cu at 2.67 to 2.73 Å, 1 Sb at 2.74 Å and 3 Ca at 2.90 to 2.93 Å, and one Sb atom has moved 1.4 Å away from it.", "No run was made at a charge of 0, so a deeper state there isn't ruled out. No run was made at a positive charge, since the search stops where PBEsol shows no level of the defect's own for more holes, so such a state isn't ruled out.", "Only its likeliest places were calculated, so a lower one may have been missed. With so narrow a gap in r²SCAN the bands are far from parabolic, so the band mass is rough, and so is a shallow level's depth. Only the nearest neighbours are listed, so longer bonds may be left out.", "In r²SCAN the crystal's bands meet or nearly do, so its step to the valence-band top is rough.", "The remaining notes are on the crystal's structure and ground state.", "The ground state's bands, in r²SCAN, touch or overlap only slightly, and that functional can close a real gap.", "Spin–orbit coupling takes the ground state's density of states at the Fermi level from 0.02 to 0.06 per eV per atom."]}, "run_times": {"this_property": ["Our DFT code, r²SCAN single point (6 atoms, 75 k-points): 5 s on 4 vCPUs (AMD EPYC).", "Our DFT code, HSE06 single point with band energies (6 atoms, 144 k-points, bands at 1 k-point): 30 s on 16 vCPUs (AMD EPYC).", "Our DFT code, r²SCAN single point with band energies (6 atoms, 196 k-points, bands at 4 k-points): 7 s on 4 vCPUs (AMD EPYC).", "Our DFT code, r²SCAN DFPT permittivity and Born charges with their ground state, stopped by an error (6 atoms, 75 k-points): 64 s on 16 vCPUs (AMD EPYC).", "Our DFT code, HSE06 DFPT permittivity and Born charges with their ground state (6 atoms, 75 k-points): 12 min on 16 vCPUs (AMD EPYC).", "Our DFT code, r²SCAN DFPT Γ-point phonons with their ground state (6 atoms, 75 k-points): 8.6 min on 4 vCPUs (AMD EPYC).", "pydefect, finite-size charge corrections, 14 runs: 2 to 3 s each on 4 vCPUs, summing to 30 s.", "Its runs, timed or not, include those on the perfect crystal, and the semilocal search for the defect's structures."]}}